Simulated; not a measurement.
{"formula": "Mg8AuGa2", "space_group": "Immm", "property": "Mössbauer parameters", "of": {"nucleus": "197Au"}, "method": {"name": "r²SCAN", "program": "dft", "known_error": "Those of linear gold(I) were 11 to 38% too small, and those of square-planar gold(III) up to 1.9 mm/s off, most of all where the measured one is near zero."}, "notes": ["Spin–orbit coupling is left out, which can move the gradients at and beside Au. In our tests it moved some heavy elements' by next to nothing, and Bi's in Bi₂Se₃ by over half.", "The line was fitted to shifts from −1.47 to +2.45 mm/s, so one outside that range may be further off."], "structure": {"cell": {"a": 4.575, "b": 6.964, "c": 13.65}, "sites": [["Mg", "4g", 0, 0.2776, 0], ["Mg", "4i", 0, 0, 0.1624], ["Mg", "8l", 0, 0.2299, 0.3485], ["Au", "2b", 0, 0.5, 0.5], ["Ga", "4j", 0.5, 0, 0.3193]], "relaxed_in": "r²SCAN", "starting_structure": "a calculated one from the Alexandria database"}, "values": {"sites": {"Au": {"isomer_shift_mm_per_s": null, "quadrupole_splitting_mm_per_s": -0.83, "Vzz_1e21_V_per_m2": -7.39, "asymmetry": 0.63, "Vzz_axis": "along b"}}}, "ground_state": {"method": "r²SCAN", "program": "dft", "energy_above_hull_meV_per_atom": 43, "magnetic_order": "none"}, "notes_on_the_results": {"notes": ["The parameters are for atoms at rest. Velocities are for the γ ray of 77.3 keV. The splitting has the sign of eQVzz, for the ground level's tabulated quadrupole moment Q of +547 mb (Stone, IAEA, INDC(NDS)-0833, 2021).", "At Au the isomer shift comes out as +4.24 mm/s.", "At Au, a coarser mesh of k-points changes the quadrupole splitting by 0.10 mm/s.", "By Löwdin's projections in the DFT code, Au's d orbitals hold 9.79 electrons, and dxy + dx²−y² − (dxz + dyz)/2 − dz² is +0.01, with z along the axis of Vzz. These counts move charge from anions to cations, so they compare only between sites with like neighbours, and to about 0.03 electron. A positive imbalance makes Vzz more positive, but uneven p orbitals, which aren't counted, often outweigh it.", "The isomer shift is against a source in Pt, from the density at the nucleus by a straight line that is fitted to the measured shifts of 12 sites. It misses those by nearly a fifth of their range, so the shift isn't given as a value."]}, "run_times": {"this_property": ["r²SCAN single point with electric field gradients (11 atoms, 960 k-points): 82 s on 4 vCPUs (Intel Xeon).", "r²SCAN single point with electric field gradients on a coarser k-mesh as a check (11 atoms, 432 k-points): 43 s on 4 vCPUs (Intel Xeon).", "r²SCAN single point (11 atoms, 432 k-points): 46 s on 4 vCPUs (Intel Xeon).", "Together these used 11 vCPU-minutes."]}}